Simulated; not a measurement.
{"step": "Al(CH3)2* + TiF4* → Al(CH3)2F* + TiF3*", "face": "γ-TiAl(110)", "about": "Part of a network of reactions for the thermal atomic layer deposition of TiAl on itself. The slab was cut from the crystal at rev-vdW-DF2's lattice (a = 2.808, c = 4.064 Å), and is 8.4 Å thick, with its lowest 57% of atoms held and Al outermost. Its indices are those of the usual four-atom cell, whose a is √2 times that one. In rev-vdW-DF2 it had the lowest surface energy, by only 1 to 3%, of 8 endings of 5 low-index faces that aren't polar, each in its smallest cell, at chemical potentials midway between those of the film's equilibria with its two neighbouring solids. In rev-vdW-DF2's tests of this slab with Cl, CO and an adatom, a finer k-mesh than the energies' moved an energy of adsorption by up to 0.02 eV (1.3%), a wider cell (where the site was the same) by 0.02 eV (1.4%), and more held layers by 0.09 eV (6.0%), where the percentages are of those energies' mean size. The film is taken to be this form of the crystal, though it may grow in another, or be amorphous. The clean slab has no moment in rev-vdW-DF2, but r²SCAN+rVV10 has a magnetic state that is 5 meV an atom lower, which isn't used.", "method": "Plane-wave PAW DFT in our DFT code. rev-vdW-DF2 made the structures and vibrations, from starts that learned potentials proposed, and r²SCAN+rVV10, optB88-vdW and RPBE are single points on those structures. optB88-vdW is close kin to rev-vdW-DF2, so their agreement shows little, and RPBE has no dispersion, so it binds large fragments too weakly. A star marks what is adsorbed. Each fragment is alone in its cell on a clean face, where a film that grows is crowded and rough. Energies are electronic, with no zero-point energy unless they say so. The slab is Al48Ti36, with its lowest 48 atoms held, in a cell of 1.37 nm² by 25 Å, with a dipole correction. Its k-mesh is 2×2 shifted for structures and 3×3 for energies, which are extrapolated from a Gaussian smearing of 0.2 eV. Each energy had a search for lower electronic states. rev-vdW-DF2's also tested for a magnet, and the other methods have spin only where it found one. Wavenumbers are with the slab held still, so by the reduced mass the stretch of a bond to one of its atoms is too low, by up to about half where that atom is much the lighter. Reactants and products are each at their lowest found, and apart, from runs that aren't among those timed here. For a metal complex that any cycle doses, a whole silane, H2, O2, O3 and N2O, that is only among the forms in which it lands from the gas. Atoms count as bonded within 1.22 times the sum of their covalent radii plus 0.1 Å, and hollows of different stacking aren't told apart.", "search": "The learned potential PET-MAD began 18 scans and 40 guesses with the bonds half made, and refined the lowest, which it also tried at 24 other places. Another learned potential climbed from 32 copies of the lowest tops. DFT tried 2 of the lowest paths, and a lower one may exist. Moves between sites and conformers are taken to be faster than the step. One calculator jumped between all these structures, which is the likely cause of any warning on its trajectory's energy.", "known_errors": ["Against 15 barriers of small molecules on Ru, Rh, Ir and NiAl, derived from measurements (three are those of functionals that match molecular beams, one of them RPBE), the mean absolute error was 0.41 eV (46% of the mean size) in rev-vdW-DF2, 0.50 (55%) in r²SCAN+rVV10, 0.35 (39%) in optB88-vdW and 0.16 (18%) in RPBE. On average rev-vdW-DF2 put the 7 from the gas 0.56 eV (77%) too low, the 5 splittings on the surface 0.29 eV (31%) too low and the 3 recombinations 0.28 eV (22%) too high. In rev-vdW-DF2, 29 differences between them of over 0.2 eV (0.87 on average) were 58% off, and 86% had the right sign. So rev-vdW-DF2 missed our pass mark (0.2 eV and 25%, with differences under 50% off and 85% right in sign). RPBE met it. Trends between faces are barely tested. No measured case had a halogen, a precursor or a large ligand, or was on Mo or a silicide.", "In all 26 whole reactions that were checked against tabulated enthalpies (of metal halides, carbonyls and RuO₄), all four methods put the way from the gaseous precursor to the film too far uphill, by a mean 1.6 to 1.9 eV a molecule (47% to 57% of the mean size). Their spread doesn't show this error, and how it's shared among the steps is unknown.", "A random 162 steps were searched again on PET-MAD alone, about three times as hard and from another seed. In rev-vdW-DF2 its top was over 0.1 eV lower (about 14% of a typical barrier) in 24, and that much higher in 11. Only 10 of the lower ones were converged saddles that lead to the products, and those were at most 0.5 eV lower.", "As a test of the program alone, VASP made r²SCAN+rVV10 single points on the same structures for 1099 steps of smaller fragments without spin. Its barriers differed from our DFT code's by a mean 0.004 eV (0.6% of their mean size), and by at most 0.03."], "outcome": "The top is a saddle that was converged on DFT's forces, with a negative curvature along its mode. DFT relaxations from its two sides gave the structures before and after it. Those could stop at 0.05 eV/Å, so either may be a shelf and no true minimum.", "top_above_the_reactants_eV": {"rev-vdW-DF2": 0.46, "r²SCAN+rVV10": 0.46, "optB88-vdW": 0.45, "RPBE": 0.57, "range": "0.12 eV, 25% of their mean size (0.01 eV without RPBE)"}, "reaction_energy_eV": {"rev-vdW-DF2": 0.28, "r²SCAN+rVV10": 0.27, "optB88-vdW": 0.29, "RPBE": 0.22, "range": "0.07 eV, 26% of their mean size (0.02 eV without RPBE)", "signs": "agree"}, "rates": {"about": "By transition-state theory, at kT/h over the highest in free energy of the top and the two sides, with no tunnelling, diffusion or count of equivalent paths. Where two fragments meet, a constant is per site, and is to be multiplied by both coverages. The adsorbate's atoms vibrate harmonically on a rigid slab, with imaginary modes and those under 50 cm⁻¹ raised to that, which understates the entropy of what is loosely bound.", "°C": [200, 300, 400], "forward": {"rev-vdW-DF2_zero_point_change_to_the_top_eV": -0.01, "rev-vdW-DF2_prefactor_over_the_top_at_300_°C_per_s": "9.5e+11", "log10_rate_constant_per_s": {"rev-vdW-DF2": [7.1, 8.0, 8.6], "r²SCAN+rVV10": [7.1, 8.0, 8.6], "optB88-vdW": [7.2, 8.0, 8.6], "RPBE": [6.0, 7.1, 7.8], "range": [1.2, 0.9, 0.8], "range_without_RPBE": [0.1, 0.0, 0.0]}}, "backward": {"rev-vdW-DF2_zero_point_change_to_the_top_eV": -0.01, "rev-vdW-DF2_prefactor_over_the_top_at_300_°C_per_s": "4.0e+12", "log10_rate_constant_per_s": {"rev-vdW-DF2": [10.7, 11.0, 11.3], "r²SCAN+rVV10": [10.7, 11.0, 11.3], "optB88-vdW": [10.9, 11.2, 11.4], "RPBE": [9.0, 9.6, 10.1], "range": [1.9, 1.6, 1.3], "range_without_RPBE": [0.2, 0.2, 0.1]}}}, "in_rev-vdW-DF2": {"apart": {"Al(CH3)2*": "Al to 4 Al and 1 Ti", "TiF4*": "Ti to 4 Al and 1 Ti; F to 1 Al (×4)", "Al(CH3)2F*": "Al to 4 Al and 1 Ti; C to 1 Al; F to 1 Al", "TiF3*": "Ti to 4 Al and 1 Ti; F to 1 Al (×3)"}, "along_the_path": {"before": {"eV_against_the_top_on_the_structures_mesh": -0.45, "parting_Ti10–F12_Å": 1.99, "forming_Al1–F12_Å": 3.24, "bonded": "Al to 4 Al and 1 Ti; Ti to 4 Al and 1 Ti; F to 1 Al (×4)"}, "top": {"eV_against_the_top_on_the_structures_mesh": 0.0, "parting_Ti10–F12_Å": 2.7, "forming_Al1–F12_Å": 2.0, "bonded": "Al to 3 Al and 1 Ti; Ti to 4 Al and 1 Ti; F to 1 Al (×4)"}, "after": {"eV_against_the_top_on_the_structures_mesh": -0.11, "parting_Ti10–F12_Å": 3.28, "forming_Al1–F12_Å": 1.88, "bonded": "Al to 4 Al and 1 Ti; C to 1 Al; Ti to 4 Al and 1 Ti; F to 1 Al (×4)"}}, "at_the_top": {"bonds_to_the_slab_Å": {"Al1–Al(s)": [2.76, 2.85, 3.17], "Al1–Ti(s)": [2.97], "Ti10–Ti(s)": [2.62], "Ti10–Al(s)": [2.8, 2.83, 2.83, 2.92], "F11–Al(s)": [1.86], "F12–Al(s)": [1.9], "F13–Al(s)": [1.9], "F14–Al(s)": [1.9]}, "own_bonds_Å": {"Al1–C2": 2.04, "Al1–C6": 1.98, "Ti10–F11": 1.98, "Al1–F12": 2.0, "Ti10–F13": 1.96, "Ti10–F14": 1.98}, "bader_charge_e": -2.13, "bader_charges_e": {"Al1": 1.73, "C2": -0.77, "C6": -0.69, "Ti10": 1.15, "F11": -0.84, "F12": -0.96, "F13": -0.84, "F14": -0.85}, "work_function_eV": {"clean": 4.29, "with_it": 4.44}, "d_band_centre_of_the_bonded_atoms_when_clean_eV": 1.13, "largest_move_of_a_slab_atom_Å": 0.16, "wavenumbers_cm-1": "70i 64 90 104 116 131 135 143 147 166 170 185 205 206 216 235 255 273 283 327 356 427 444 494 506 548 582 632 642 699 1169 1181 1379 1391 1394 1401 2889 2903 2937 2970 2995 3021", "structure_Å": "Al1 0.00 0.00 1.69; C2 1.12 -1.47 2.56; H3 1.04 -1.14 3.62; H4 0.64 -2.45 2.45; H5 2.21 -1.62 2.43; C6 0.05 1.52 2.95; H7 -0.50 1.26 3.87; H8 1.11 1.69 3.25; H9 -0.34 2.48 2.58; Ti10 -4.16 0.45 1.40; F11 -5.63 1.69 1.87; F12 -1.82 -0.80 1.90; F13 -2.74 1.72 1.86; F14 -5.46 -0.96 1.90; Ti(s) -0.02 0.38 -1.26; Al(s) 1.99 -1.05 0.09; Al(s) -2.06 -1.05 0.03; Al(s) 2.00 1.79 0.00; Ti(s) -4.15 0.37 -1.22; Al(s) -6.18 -1.09 0.14; Al(s) -6.23 1.82 0.11; Al(s) -2.07 1.82 0.08"}}, "doubts": ["Some of these results are doubtful; see the notes after them."], "notes_on_the_results": {"doubts": ["TiF3* has a moment, but r²SCAN+rVV10 would make the whole slab a magnet. So that method ran without spin, and its energy includes rev-vdW-DF2's change with spin, of -0.01 eV.", "TiF3* has a moment in RPBE that differs from rev-vdW-DF2's by over 2 μB, so that energy may include the slab's own magnetism."]}, "run_times": ["a search for a fragment's poses with the learned potential PET-MAD (93 atoms): 303 s on 16 vCPUs (AMD EPYC).", "a search for a step's saddles with the learned potential PET-MAD (98 atoms): 2,148 s on 16 vCPUs (AMD EPYC).", "rev-vdW-DF2 search for a saddle and its ends in our DFT code, with the learned potential PET-MAD choosing the steps, 2 runs (98 atoms): 334 to 364 s each on 16 vCPUs (AMD EPYC).", "rev-vdW-DF2 relaxation of a slab in our DFT code (84 atoms): 24 s on 16 vCPUs (AMD EPYC).", "rev-vdW-DF2 single point on a slab in our DFT code, with a search for lower electronic states, 3 runs (84 to 98 atoms): 22 to 283 s each on 16 vCPUs (AMD EPYC).", "r²SCAN+rVV10 single point on a slab in our DFT code, with a search for lower electronic states, 2 runs (84 to 98 atoms): 85 to 122 s each on 16 vCPUs (AMD EPYC).", "optB88-vdW single point on a slab in our DFT code, with a search for lower electronic states, 2 runs (84 to 98 atoms): 35 to 47 s each on 16 vCPUs (AMD EPYC).", "RPBE single point on a slab in our DFT code, with a search for lower electronic states, 2 runs (84 to 98 atoms): 26 to 42 s each on 16 vCPUs (AMD EPYC).", "searches for saddles and their ends with a learned potential, and not DFT (98 atoms): 37 s on one shared H100.", "rev-vdW-DF2 force constants of an adsorbate by finite differences in our DFT code, 3 runs (98 atoms): 343 to 371 s each on 16 vCPUs (AMD EPYC)."]}